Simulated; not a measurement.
{"formula": "ZrZn2", "space_group": "P6/mmm", "property": "orbital make-up of the electronic states", "method": {"name": "r²SCAN, with Löwdin's projections of the states", "program": "our DFT code", "known_error": "In our tests on 61 crystals, our DFT code and VASP agreed within 0.05 eV on a centre and 1 point on a share nine times in ten, but another choice of orbitals often changes a share by 10 to 60% of itself, and typically moves a centre by 0.1 eV, or by 0.3 for an early metal's d and 0.7 for a metal's p."}, "notes": ["Our DFT code projects the states on free atoms' orbitals, made orthogonal by Löwdin's method, and our own script averages over energy, so counts and shares are approximate.", "A shell's centre is the mean energy of the middle 80% of its filled states, over all its element's atoms, and its marks are the means around their 10% and 90% points. Its count includes its share of the bonds, so a formally empty shell has one too.", "In our tests against measurement (in arXiv:1505.05245 and arXiv:2007.11150), r²SCAN put the d states of Zn and Cd 1.6 to 3.2 eV too high.", "Energies are from the Fermi level, and states are counted down to −17 eV. A shell may have gaps between its marks, so its centre is a mean and needn't be a level. Weight in a distant band can pull a mark far out, and the centre too.", "Densities of states are of both spins, and are converged to about 5%, except beside narrow peaks and in dips. Those at the Fermi level are averaged over about 0.1 eV, so beside a steep edge they take in its tail.", "The rest of the states lies in shells that aren't named, such as most elements' outer s, or in no orbital, as between the atoms. Most metals' empty p shells aren't projected on, so their neighbours' counts and shares take in part of that weight."], "structure": {"cell": {"a": 4.276, "c": 3.225}, "sites": [["Zr", "1a", 0, 0, 0], ["Zn", "2d", "1/3", "2/3", 0.5]], "relaxed_in": "r²SCAN", "starting_structure": "a calculated one from the Alexandria database"}, "values": {"filled_shells": {"Zr 4d": {"electrons_per_atom": 3.6, "centre_eV": -1.65, "lower_mark_eV": -5.4, "upper_mark_eV": -0.2}, "Zn 3d": {"electrons_per_atom": 9.9, "centre_eV": -7.17, "lower_mark_eV": -7.7, "upper_mark_eV": -6.7}}, "states_at_the_fermi_level_per_eV_per_atom": 0.69, "mean_states_per_eV_per_atom_in_ranges_from_the_fermi_level": {"−1.5 to 0 eV": 0.73, "−0.3 to 0 eV": 0.81, "0 to 0.3 eV": 0.53, "0 to 1.5 eV": 0.37}, "shares_at_the_fermi_level_percent": {"Zr 4d": 75, "Zn 3d": 2, "the rest": 22}, "states_at_the_fermi_level_per_eV_per_atom_of_its_element": {"Zr 4d": 1.57, "Zn 3d": 0.024}}, "ground_state": {"method": "r²SCAN", "program": "our DFT code", "energy_above_hull_meV_per_atom": 23, "magnetic_order": "none"}, "notes_on_the_results": {"notes": ["Within 1.5 eV of the Fermi level the density of states, per eV and atom and averaged over about 0.1 eV, is highest (0.94) at −0.40 eV. It stays above half of that from −1.68 to +0.23 eV, which reaches beyond those 1.5 eV. Within 1.5 eV of the Fermi level it is lowest (0.26) at +1.00 eV.", "The remaining notes are on the crystal's structure and ground state.", "The crystal lies 23 meV per atom above another structure of this formula, a measured one (COD 1540924) in space group Fd-3m."]}, "run_times": {"this_property": ["Our DFT code, r²SCAN single point with density of states (3 atoms, 1,100 k-points, 6,480-point k-mesh for the density of states): 10 s on 4 vCPUs (AMD EPYC)."]}}